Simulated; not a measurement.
{"material": "amorphous Ca₀.₉Hf₀.₁O₁.₁ on monolayer WS₂", "family": "amorphous insulators on monolayer channels", "design": {"channel": "WS2", "host": "Ca", "guest": "Hf", "share": 0.1, "nitrogen": 0}, "what": "one periodic stack of partly crystallised Ca₀.₉Hf₀.₁O₁.₁ and monolayer WS₂, with two interfaces", "formula": "Ca52Hf6W12H8O68S24", "method": "A stack is periodic, with one perfect trigonal prismatic sheet of 12 formula units between the two faces of a film of the insulator. The film was melted and quenched alone by the learned potential PET-MAD, with every mass set to 25 u, and four hydrogens on each face, which extra anions balance (two H₂O in an oxide). Restraints kept it within 21 Å, the anions apart, and each hydrogen on an anion near its face. That potential, with D3's dispersion, laid the sheet on the film and set the stack's height. Then r²SCAN+rVV10 relaxed its atoms for up to about eight steps at Γ, and r²SCAN at one other k-point lined up the sheet and the film's middle by the potentials at their atoms. The insulator's edges are medians over 6 cells of the glass alone, which PET-MAD quenched and r²SCAN relaxed. They are from PBE0 with 1/ε∞ of exact exchange, in one snapshot of PET-MAD's zero-point and 300 K vibrations. The sheet is cut from the 2H crystal, as r²SCAN+rVV10 relaxes that. Its edges are the free sheet's in HSE06, each moved as spin–orbit coupling moves r²SCAN's. The code is our DFT code, but for the crystal, the spin–orbit shifts and the glass's ε∞, which are VASP's.", "check_against_measurements": {"summary": "This method failed its check, against 20 barriers for holes by photoemission on MoS₂ and WS₂ of one or more layers. A change of insulator was 1.31 eV off (root mean square), where 0.5 was allowed and predicting no change gives 1.28. The values were 1.0 eV off, and the worst, one each of TiO₂ and ZnO, 2.5 eV. Three changes of channel on silica were 0.95 eV off, against 0.57. Six conduction edges by internal photoemission were from 0.4 eV too low to 1.4 eV too high. These figures are from before hydrogen was tethered to the anions in the melt. The channel's gap, which the barrier for electrons subtracts, is unchecked, as are the density, the permittivity and the bonds.", "properties": {}}, "caveats": ["The barriers rest on the dipoles of the film's faces, which the potential and the assumed amount of hydrogen set, and the standard errors leave that out. The potential feels no long-range field, and nothing keeps a film unpolarised. So a stack's barriers are for the film's middle, between faces whose own can differ by 2 eV. An insulator that is grown on a sheet may meet it quite differently, and its screening of the sheet's gap isn't included.", "A stack has a gap if r²SCAN gives it over 0.3 eV at its one k-point. The others are averaged in, and the mean is unsound if they are the majority.", "By our own rule, a cell is partly crystallised if its cations' strongest Bragg peak is over half a perfect crystal's. Glassy ones have 0.15 to 0.4 of it, and some lie between.", "The hybrid's gaps of these glasses can miss those of real films by about 2 eV either way. Silica's is 9.9 eV against a measured 8.9 (Afanas'ev and Stesmans, 2000).", "The quick quench leaves defects in some films, such as molecules of water, or silicon with under four anions."], "caution": "Some of these results are doubtful; see the notes after them.", "this_stack": {"electron_barrier_ev": 2.778, "hole_barrier_ev": 0.049, "r2scan_gap_at_one_k_point_ev": 0.912}, "mean_of_all_stacks": {"electron_barrier_ev": 2.823, "hole_barrier_ev": 0.002, "percent_with_a_gap": 93.75}, "partly_crystallised": true, "strongest_bragg_peak_of_the_cations": 0.909, "closest_pair_across_without_hydrogen": {"atoms": "S–O", "angstrom": 3.06}, "hydrogens_on_no_anion": 0, "oxygens_with_two_or_more_hydrogens": 0, "quench_ps": 15.0, "structure_from_learned_potential": {"lattice_angstrom": [[10.97, 0.0, 0.0], [-5.485, 9.5, 0.0], [0.0, 0.0, 27.051]], "sites_fractional": [["W", 0.1584, 0.6665, 0.0539], ["S", 0.8251, 0.333, 0.9951], ["S", 0.8258, 0.3347, 0.1112], ["W", 0.325, 0.0002, 0.054], ["S", 0.9931, 0.668, 0.9956], ["S", 0.9908, 0.6663, 0.1113], ["W", 0.1582, 0.1658, 0.0536], ["S", 0.826, 0.8341, 0.9965], ["S", 0.8252, 0.8335, 0.111], ["W", 0.3254, 0.5013, 0.0539], ["S", 0.9923, 0.1666, 0.9957], ["S", 0.9927, 0.1693, 0.1107], ["W", 0.4928, 0.8336, 0.0542], ["S", 0.1597, 0.501, 0.9958], ["S", 0.1576, 0.4995, 0.1114], ["W", 0.4929, 0.334, 0.0533], ["S", 0.1592, 0.0001, 0.9958], ["S", 0.1588, 0.0009, 0.1116], ["W", 0.6582, 0.6658, 0.0536], ["S", 0.3253, 0.3338, 0.9973], ["S", 0.3248, 0.3332, 0.111], ["W", 0.8254, 0.0012, 0.0539], ["S", 0.4926, 0.6672, 0.996], ["S", 0.4925, 0.666, 0.1116], ["W", 0.6593, 0.1673, 0.0535], ["S", 0.326, 0.8334, 0.9963], ["S", 0.3252, 0.8334, 0.1114], ["W", 0.8256, 0.5001, 0.053], ["S", 0.4916, 0.1663, 0.996], ["S", 0.4927, 0.1686, 0.1109], ["W", 0.9934, 0.8339, 0.0537], ["S", 0.6585, 0.5004, 0.9952], ["S", 0.6587, 0.4992, 0.1107], ["W", 0.992, 0.3344, 0.0531], ["S", 0.659, 0.9999, 0.9961], ["S", 0.6593, 0.0017, 0.1117], ["Ca", 0.3241, 0.8172, 0.3955], ["Hf", 0.0796, 0.7984, 0.6471], ["Ca", 0.5059, 0.0316, 0.8192], ["Ca", 0.5728, 0.2914, 0.7374], ["Ca", 0.6856, 0.0641, 0.5598], ["O", 0.1359, 0.3096, 0.8029], ["O", 0.7381, 0.0549, 0.8113], ["O", 0.9906, 0.0516, 0.2188], ["O", 0.2012, 0.5673, 0.3937], ["O", 0.3587, 0.3019, 0.7341], ["O", 0.4945, 0.0669, 0.2214], ["Ca", 0.7966, 0.2934, 0.6407], ["Ca", 0.6214, 0.8157, 0.64], ["O", 0.7079, 0.5721, 0.2235], ["O", 0.6973, 0.0679, 0.478], ["Ca", 0.9671, 0.5408, 0.5578], ["O", 0.269, 0.5605, 0.7204], ["Ca", 0.4685, 0.0578, 0.3063], ["Ca", 0.7092, 0.0548, 0.3934], ["Ca", 0.7351, 0.5426, 0.4795], ["O", 0.7107, 0.6004, 0.5628], ["Ca", 0.7516, 0.565, 0.3058], ["O", 0.8433, 0.7917, 0.8127], ["O", 0.1812, 0.0681, 0.8087], ["O", 0.3256, 0.3013, 0.3928], ["O", 0.762, 0.0629, 0.3124], ["Ca", 0.9713, 0.0677, 0.3028], ["O", 0.3781, 0.341, 0.2297], ["O", 0.1504, 0.3066, 0.6418], ["Ca", 0.9809, 0.5661, 0.3979], ["Ca", 0.3662, 0.3146, 0.4762], ["Ca", 0.7421, 0.0605, 0.7271], ["Ca", 0.3641, 0.3035, 0.6417], ["O", 0.9463, 0.5741, 0.6556], ["O", 0.2673, 0.0743, 0.3235], ["Ca", 0.6036, 0.7985, 0.8096], ["Hf", 0.9138, 0.5185, 0.7373], ["O", 0.4436, 0.0431, 0.7368], ["O", 0.6534, 0.8156, 0.3955], ["O", 0.5711, 0.3158, 0.4683], ["O", 0.4419, 0.6951, 0.5854], ["O", 0.2603, 0.7908, 0.6488], ["O", 0.2683, 0.0769, 0.4677], ["O", 0.8374, 0.7939, 0.4833], ["Ca", 0.0609, 0.8178, 0.8109], ["Hf", 0.3155, 0.3004, 0.8142], ["Ca", 0.8819, 0.2967, 0.4762], ["O", 0.6301, 0.804, 0.7261], ["O", 0.1654, 0.5452, 0.5576], ["Ca", 0.3421, 0.7953, 0.2242], ["O", 0.8819, 0.8137, 0.6404], ["Ca", 0.8614, 0.3074, 0.3086], ["O", 0.5124, 0.5448, 0.6423], ["Hf", 0.8738, 0.8332, 0.5538], ["O", 0.8908, 0.3309, 0.7168], ["Ca", 0.114, 0.3141, 0.3918], ["Ca", 0.8948, 0.7926, 0.2174], ["O", 0.1136, 0.3278, 0.4743], ["Ca", 0.0964, 0.2984, 0.5564], ["O", 0.3982, 0.7977, 0.8135], ["O", 0.574, 0.8207, 0.2295], ["Ca", 0.4973, 0.5811, 0.2284], ["Ca", 0.1088, 0.8188, 0.3066], ["O", 0.9739, 0.5614, 0.3124], ["Ca", 0.5281, 0.573, 0.3945], ["O", 0.9281, 0.5218, 0.479], ["O", 0.4885, 0.573, 0.486], ["Ca", 0.1729, 0.3299, 0.2211], ["Ca", 0.0149, 0.0665, 0.6434], ["O", 0.041, 0.4753, 0.8766], ["Ca", 0.654, 0.8194, 0.3101], ["O", 0.0596, 0.7934, 0.5705], ["Ca", 0.9701, 0.0676, 0.8092], ["Hf", 0.2077, 0.0629, 0.3951], ["Ca", 0.4535, 0.044, 0.6456], ["O", 0.2773, 0.5651, 0.2298], ["O", 0.8493, 0.3056, 0.3912], ["O", 0.3187, 0.8122, 0.3073], ["O", 0.129, 0.8343, 0.2213], ["O", 0.0199, 0.04, 0.5609], ["O", 0.7882, 0.4137, 0.7945], ["O", 0.4669, 0.5281, 0.8088], ["O", 0.9535, 0.0629, 0.7253], ["O", 0.7402, 0.5664, 0.3937], ["O", 0.7441, 0.5605, 0.7296], ["O", 0.6077, 0.3109, 0.3033], ["Ca", 0.4678, 0.5559, 0.7254], ["Ca", 0.2225, 0.0324, 0.5503], ["Ca", 0.6336, 0.3107, 0.3912], ["Hf", 0.5055, 0.5634, 0.5618], ["Ca", 0.3148, 0.79, 0.5551], ["Ca", 0.2232, 0.5554, 0.8202], ["Ca", 0.1932, 0.563, 0.3073], ["O", 0.0838, 0.3136, 0.3017], ["O", 0.8702, 0.2905, 0.5649], ["O", 0.1139, 0.8446, 0.3915], ["Ca", 0.6177, 0.8279, 0.4787], ["O", 0.4999, 0.0583, 0.3897], ["Ca", 0.6849, 0.5409, 0.8153], ["O", 0.0812, 0.6298, 0.7787], ["Ca", 0.2986, 0.7764, 0.7354], ["Ca", 0.2376, 0.0592, 0.73], ["O", 0.6229, 0.1979, 0.8815], ["Ca", 0.8749, 0.8204, 0.4], ["Ca", 0.8437, 0.8096, 0.7266], ["O", 0.7134, 0.867, 0.5624], ["O", 0.0299, 0.0645, 0.3867], ["O", 0.2115, 0.0317, 0.644], ["Ca", 0.2485, 0.5632, 0.4765], ["Ca", 0.5701, 0.328, 0.2176], ["O", 0.4386, 0.026, 0.5624], ["Ca", 0.8395, 0.2913, 0.8466], ["O", 0.8763, 0.8194, 0.3025], ["O", 0.0677, 0.8256, 0.7232], ["O", 0.6708, 0.0486, 0.6467], ["O", 0.3022, 0.3082, 0.8853], ["Ca", 0.2477, 0.5599, 0.6355], ["O", 0.5005, 0.2805, 0.8183], ["O", 0.5264, 0.5714, 0.3133], ["O", 0.3579, 0.3595, 0.5608], ["Ca", 0.4833, 0.0739, 0.4762], ["Ca", 0.7193, 0.5469, 0.6441], ["O", 0.3874, 0.8073, 0.4758], ["O", 0.5907, 0.298, 0.6541], ["Ca", 0.3882, 0.3191, 0.3109], ["Ca", 0.1013, 0.3239, 0.7216], ["H", 0.1789, 0.9281, 0.2077], ["H", 0.9359, 0.0619, 0.1931], ["H", 0.552, 0.0616, 0.1957], ["H", 0.6411, 0.917, 0.222], ["H", 0.3183, 0.3198, 0.9202], ["H", 0.5387, 0.2631, 0.8491], ["H", 0.0611, 0.4821, 0.9115], ["H", 0.5997, 0.1899, 0.916]]}, "structure_after_r2scan": {"lattice_angstrom": [[10.97, 0.0, 0.0], [-5.485, 9.5, 0.0], [0.0, 0.0, 27.051]], "sites_fractional": [["W", 0.1084, 0.6821, 0.0546], ["S", 0.7756, 0.3496, 0.9963], ["S", 0.7739, 0.3485, 0.1125], ["W", 0.2754, 0.0156, 0.0539], ["S", 0.9419, 0.6818, 0.9963], ["S", 0.9408, 0.6812, 0.1125], ["W", 0.108, 0.1816, 0.0539], ["S", 0.7754, 0.8484, 0.9962], ["S", 0.7751, 0.8482, 0.1123], ["W", 0.2746, 0.5155, 0.0545], ["S", 0.9416, 0.1828, 0.996], ["S", 0.942, 0.1827, 0.1122], ["W", 0.4426, 0.8487, 0.054], ["S", 0.1085, 0.516, 0.9969], ["S", 0.1084, 0.5154, 0.113], ["W", 0.4411, 0.3487, 0.0534], ["S", 0.1086, 0.0153, 0.9958], ["S", 0.1098, 0.0159, 0.112], ["W", 0.608, 0.6813, 0.0541], ["S", 0.2736, 0.3493, 0.9962], ["S", 0.2746, 0.3483, 0.112], ["W", 0.7755, 0.0156, 0.054], ["S", 0.4413, 0.6812, 0.996], ["S", 0.4416, 0.6816, 0.1124], ["W", 0.608, 0.1819, 0.0539], ["S", 0.275, 0.848, 0.9962], ["S", 0.2764, 0.8493, 0.1121], ["W", 0.7741, 0.5155, 0.0543], ["S", 0.4414, 0.182, 0.9955], ["S", 0.4416, 0.183, 0.1118], ["W", 0.9426, 0.8489, 0.0542], ["S", 0.6083, 0.5155, 0.9956], ["S", 0.6066, 0.514, 0.1121], ["W", 0.9418, 0.3493, 0.0544], ["S", 0.6088, 0.0151, 0.9959], ["S", 0.6093, 0.0158, 0.1118], ["Ca", 0.3364, 0.8128, 0.3958], ["Hf", 0.0935, 0.7937, 0.647], ["Ca", 0.5187, 0.0276, 0.8192], ["Ca", 0.5875, 0.2867, 0.7373], ["Ca", 0.6999, 0.061, 0.5598], ["O", 0.151, 0.3005, 0.8053], ["O", 0.7516, 0.049, 0.8108], ["O", 0.9951, 0.0582, 0.2155], ["O", 0.2157, 0.5637, 0.3927], ["O", 0.3723, 0.2958, 0.7355], ["O", 0.5017, 0.0654, 0.2187], ["Ca", 0.8135, 0.2897, 0.641], ["Ca", 0.6379, 0.8104, 0.6393], ["O", 0.7182, 0.5709, 0.22], ["O", 0.7088, 0.0638, 0.477], ["Ca", 0.9827, 0.5369, 0.5574], ["O", 0.2844, 0.5542, 0.7218], ["Ca", 0.4741, 0.0548, 0.3063], ["Ca", 0.7214, 0.0509, 0.3928], ["Ca", 0.7465, 0.5378, 0.4797], ["O", 0.7227, 0.596, 0.5626], ["Ca", 0.7638, 0.561, 0.3051], ["O", 0.8579, 0.7877, 0.8128], ["O", 0.1978, 0.0635, 0.8101], ["O", 0.3384, 0.2949, 0.3924], ["O", 0.7773, 0.0587, 0.3101], ["Ca", 0.9881, 0.0636, 0.3034], ["O", 0.3878, 0.3379, 0.2274], ["O", 0.1624, 0.3011, 0.6425], ["Ca", 0.9931, 0.5615, 0.3982], ["Ca", 0.379, 0.3091, 0.4761], ["Ca", 0.7553, 0.0533, 0.7267], ["Ca", 0.3758, 0.2967, 0.6417], ["O", 0.9586, 0.5685, 0.6561], ["O", 0.2731, 0.0692, 0.322], ["Ca", 0.6184, 0.7958, 0.8101], ["Hf", 0.9277, 0.515, 0.7371], ["O", 0.4572, 0.0373, 0.7365], ["O", 0.6659, 0.812, 0.3948], ["O", 0.584, 0.3115, 0.4672], ["O", 0.4584, 0.6916, 0.5842], ["O", 0.2733, 0.7847, 0.6486], ["O", 0.2816, 0.0719, 0.4668], ["O", 0.8484, 0.7883, 0.4833], ["Ca", 0.0758, 0.8114, 0.8107], ["Hf", 0.3289, 0.2903, 0.8149], ["Ca", 0.8944, 0.2917, 0.4764], ["O", 0.644, 0.7985, 0.7265], ["O", 0.1804, 0.5401, 0.5575], ["Ca", 0.3533, 0.7944, 0.2231], ["O", 0.8938, 0.8083, 0.6401], ["Ca", 0.8778, 0.3033, 0.3086], ["O", 0.5229, 0.5382, 0.6422], ["Hf", 0.8879, 0.8296, 0.5541], ["O", 0.9061, 0.327, 0.7182], ["Ca", 0.1266, 0.3103, 0.3923], ["Ca", 0.9011, 0.7957, 0.2167], ["O", 0.1257, 0.3241, 0.474], ["Ca", 0.1096, 0.2925, 0.5565], ["O", 0.4124, 0.7937, 0.8131], ["O", 0.5877, 0.8197, 0.2275], ["Ca", 0.5071, 0.5782, 0.2286], ["Ca", 0.1172, 0.813, 0.3062], ["O", 0.9863, 0.5564, 0.3118], ["Ca", 0.5403, 0.5689, 0.3945], ["O", 0.9387, 0.5156, 0.4785], ["O", 0.5011, 0.5665, 0.4856], ["Ca", 0.1811, 0.325, 0.2219], ["Ca", 0.027, 0.0615, 0.6433], ["O", 0.059, 0.4638, 0.876], ["Ca", 0.6652, 0.8152, 0.3106], ["O", 0.0735, 0.788, 0.5706], ["Ca", 0.9818, 0.0581, 0.8094], ["Hf", 0.2193, 0.0587, 0.3949], ["Ca", 0.4688, 0.0396, 0.6456], ["O", 0.2861, 0.5626, 0.2265], ["O", 0.8634, 0.3005, 0.3903], ["O", 0.3294, 0.8085, 0.3048], ["O", 0.1347, 0.8364, 0.2191], ["O", 0.036, 0.0357, 0.561], ["O", 0.8034, 0.4125, 0.795], ["O", 0.4754, 0.5179, 0.811], ["O", 0.9692, 0.0571, 0.7258], ["O", 0.7532, 0.5626, 0.3924], ["O", 0.7537, 0.5547, 0.7295], ["O", 0.6137, 0.3083, 0.302], ["Ca", 0.4836, 0.55, 0.7261], ["Ca", 0.2363, 0.0269, 0.5499], ["Ca", 0.6458, 0.307, 0.3907], ["Hf", 0.5179, 0.5561, 0.5618], ["Ca", 0.329, 0.785, 0.5557], ["Ca", 0.2408, 0.5504, 0.8178], ["Ca", 0.2069, 0.561, 0.3069], ["O", 0.1016, 0.3108, 0.3014], ["O", 0.8854, 0.2859, 0.5647], ["O", 0.1269, 0.8402, 0.3906], ["Ca", 0.6309, 0.8235, 0.4794], ["O", 0.5121, 0.0542, 0.3883], ["Ca", 0.6999, 0.5376, 0.8147], ["O", 0.0953, 0.6234, 0.7787], ["Ca", 0.3132, 0.7713, 0.7349], ["Ca", 0.2508, 0.0529, 0.7302], ["O", 0.6439, 0.191, 0.8824], ["Ca", 0.8873, 0.8166, 0.4016], ["Ca", 0.8576, 0.8043, 0.7263], ["O", 0.731, 0.8678, 0.5623], ["O", 0.0416, 0.0594, 0.3864], ["O", 0.2239, 0.0256, 0.6444], ["Ca", 0.2639, 0.5588, 0.4766], ["Ca", 0.5797, 0.3231, 0.2187], ["O", 0.4534, 0.0215, 0.5619], ["Ca", 0.8572, 0.286, 0.8434], ["O", 0.8864, 0.815, 0.2997], ["O", 0.081, 0.819, 0.7235], ["O", 0.6871, 0.0443, 0.6464], ["O", 0.3338, 0.2966, 0.8903], ["Ca", 0.2642, 0.5542, 0.6356], ["O", 0.516, 0.2715, 0.8182], ["O", 0.5352, 0.5676, 0.3121], ["O", 0.3694, 0.353, 0.5605], ["Ca", 0.4965, 0.0692, 0.476], ["Ca", 0.7314, 0.5405, 0.6439], ["O", 0.4, 0.8028, 0.4753], ["O", 0.6042, 0.2921, 0.6545], ["Ca", 0.3939, 0.3148, 0.3106], ["Ca", 0.1158, 0.3171, 0.7227], ["H", 0.191, 0.9353, 0.2111], ["H", 0.9142, 0.0642, 0.2049], ["H", 0.5809, 0.0617, 0.205], ["H", 0.6562, 0.9188, 0.2276], ["H", 0.3951, 0.3854, 0.9058], ["H", 0.558, 0.2598, 0.8488], ["H", 0.0861, 0.4597, 0.9094], ["H", 0.6171, 0.1914, 0.9161]]}, "definitions": "The barrier for holes is the channel's valence edge less the insulator's, and that for electrons is the insulator's conduction edge less the channel's. By our own rule, the glass's valence edge passes over one filled level for every 20 anions, which in oxides usually puts it 0.2 to 0.7 eV under the highest, and with nitrogen can put it further. Its conduction edge passes over up to as many empty levels that are spread over fewer than ten atoms.", "notes_on_the_results": {"caveats": ["Half or more of this design's stacks partly crystallised, so its mean barriers aren't those of a wholly amorphous insulator."]}, "run_times": ["r²SCAN and HSE06 on the channel in our DFT code, 2 runs (3 to 12 atoms): 22 to 28 s each on 16 vCPUs (AMD EPYC, Intel Xeon).", "melt, quench and vibrations of the glass with PET-MAD, 6 runs (109 atoms): 2,020 to 2,781 s each on 4 vCPUs (AMD EPYC).", "r²SCAN relaxation of the glass in our DFT code, 6 runs (109 atoms): 121 to 894 s each on 16 vCPUs (AMD EPYC).", "levels of the glass in our DFT code, once with HSE06 and twice with dielectric-dependent PBE0, 6 runs (109 atoms): 330 to 530 s each on 16 vCPUs (AMD EPYC).", "melt and quench of the film with PET-MAD, 16 runs (134 atoms): 1,452 to 2,256 s each on 4 vCPUs (AMD EPYC, Intel Xeon).", "relaxation of the sheet on the film with PET-MAD and D3, 16 runs (170 atoms): 357 to 1,421 s each on 4 vCPUs (AMD EPYC, Intel Xeon).", "r²SCAN+rVV10 relaxation of the stack in our DFT code, 16 runs (170 atoms): 91 to 228 s each on 16 vCPUs (AMD EPYC, Intel Xeon)."]}